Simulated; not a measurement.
{"formula": "CaPtZn2", "space_group": "Pnma", "property": "electric field gradients and quadrupole couplings", "method": {"name": "r²SCAN", "program": "dft", "known_error": "These runs use's own PAW data, which differ from the ground state's."}, "notes": ["The gradients are for atoms at rest. Vzz is the tensor's principal value of largest size. A coupling is the size of eQVzz/h, for the isotope's tabulated quadrupole moment Q (Stone, IAEA, INDC(NDS)-0833, 2021).", "Spin–orbit coupling is left out, which can move the gradients at and beside Pt. In our tests it moved some heavy elements' by next to nothing, and Bi's in Bi₂Se₃ by over half.", "We haven't compared a gradient at Pt with measurement, so the known error doesn't cover it."], "caution": "Some of these results are doubtful; see the notes after them.", "values": {"sites": {"Ca": {"Vzz_1e21_V_per_m2": -2.67, "asymmetry": 0.97, "isotope": "43Ca", "quadrupole_coupling_size_MHz": 2.63, "highest_NQR_line_MHz": 0.507}, "Pt": {"Vzz_1e21_V_per_m2": 25.7, "asymmetry": 0.24, "Vzz_axis": "at 66° to its shortest bond (to Zn)"}, "Zn": {"Vzz_1e21_V_per_m2": 9.49, "asymmetry": 0.55, "isotope": "67Zn", "quadrupole_coupling_size_MHz": 28.0, "highest_NQR_line_MHz": 7.98}}}, "structure": {"cell": {"a": 7.63, "b": 7.034, "c": 5.669}, "sites": [["Ca", "4c", 0.0392, 0.25, 0.1094], ["Pt", "4c", 0.3667, 0.25, 0.8527], ["Zn", "8d", 0.158, 0.0575, 0.5894]], "relaxed_in": "r²SCAN", "starting_structure": "a calculated one from the Open Quantum Materials Database"}, "ground_state": {"method": "r²SCAN", "program": "dft", "energy_above_hull_meV_per_atom": 2, "magnetic_order": "none"}, "notes_on_the_results": {"notes": ["By Löwdin's projections in the DFT code, Pt's d orbitals hold 9.31 electrons, and dxy + dx²−y² − (dxz + dyz)/2 − dz² is −0.03, with z along the axis of Vzz. These counts move charge from anions to cations, so they compare only between sites with like neighbours, and to about 0.03 electron. A positive imbalance makes Vzz more positive, but uneven p orbitals, which aren't counted, often outweigh it.", "The gradient at Pt is what is left of large parts that cancel.", "At Ca and Zn, a coarser mesh of k-points may change the gradient by up to a quarter, or by 0.04 × 10²¹ V/m² where it is small.", "Where the asymmetry is near 1, Vzz's sign and axis say little."]}, "run_times": {"this_property": ["r²SCAN single point with electric field gradients (16 atoms, 630 k-points): 40 s on 4 vCPUs (AMD EPYC).", "r²SCAN single point with electric field gradients on a coarser k-mesh as a check (16 atoms, 300 k-points): 80 s on 4 vCPUs (Intel Xeon).", "r²SCAN single point (16 atoms, 300 k-points): 12 s on 16 vCPUs (AMD EPYC).", "Together these used 11 vCPU-minutes."]}}